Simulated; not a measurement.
{"formula": "InV(PO4)2", "space_group": "C2/m", "property": "electric field gradients and quadrupole couplings", "method": {"name": "r²SCAN+U (U = 1 eV on V)", "program": "dft", "known_error": "In our tests on 74 crystals, none a known magnet or with a U, 83 quadrupole couplings lay typically 10% from the measured ones, but small ones can be far off, and in four salts with nearly degenerate d orbitals Fe's Mössbauer splittings were mostly 1.6 to 3 times too large."}, "notes": ["The gradients are for atoms at rest. Vzz is the tensor's principal value of largest size. A coupling is the size of eQVzz/h, for the isotope's tabulated quadrupole moment Q (Stone, IAEA, INDC(NDS)-0833, 2021). A site's number counts its element's sites in the structure's order.", "Spin–orbit coupling is left out, which can move the gradients at and beside In. In our tests it moved some heavy elements' by next to nothing, and Bi's in Bi₂Se₃ by over half.", "The gradients are those of the magnetic state, whose order, uneven filling of the orbitals or slight distortion can give a site a gradient or an asymmetry that the structure's symmetry forbids. Where it makes a site's atoms differ, the largest is given. An NQR line leaves out the hyperfine field of that order, which would split it.", "The remaining notes are on the crystal's structure and ground state.", "In our tests on oxides, the gap in r²SCAN with a U missed measured ones by 0.5 eV on average, and was about as often too wide as too narrow.", "r²SCAN+U can choose the wrong magnetic order, or give one to a crystal that really has none."], "caution": "Some of these results are doubtful; see the notes after them.", "values": {"sites": {"In": {"Vzz_1e21_V_per_m2": -11.5, "asymmetry": 0.76, "Vzz_axis": "towards a neighbouring O", "isotope": "115In", "quadrupole_coupling_size_MHz": 215, "highest_NQR_line_MHz": 34.1}, "V": {"Vzz_1e21_V_per_m2": 8.26, "asymmetry": 0.34, "isotope": "51V", "quadrupole_coupling_size_MHz": 10.4, "highest_NQR_line_MHz": 2.2}, "P": {"Vzz_1e21_V_per_m2": -1.39, "asymmetry": 0.64}, "O1": {"Vzz_1e21_V_per_m2": 9.12, "asymmetry": 0.11, "isotope": "17O", "quadrupole_coupling_size_MHz": 5.65, "highest_NQR_line_MHz": 1.69}, "O2": {"Vzz_1e21_V_per_m2": 10.1, "asymmetry": 0.62, "isotope": "17O", "quadrupole_coupling_size_MHz": 6.25, "highest_NQR_line_MHz": 1.76}, "O3": {"Vzz_1e21_V_per_m2": 9.31, "asymmetry": 0.84, "isotope": "17O", "quadrupole_coupling_size_MHz": 5.76, "highest_NQR_line_MHz": 1.56}}}, "structure": {"cell": {"a": 7.902, "b": 5.276, "c": 6.592, "beta": 89.67}, "sites": [["In", "2a", 0, 0, 0], ["V", "2c", 0, 0, 0.5], ["P", "4i", 0.3521, 0, 0.2575], ["O", "4i", 0.2394, 0, 0.4448], ["O", "4i", 0.2598, 0, 0.0565], ["O", "8j", 0.0338, 0.2578, 0.736]], "relaxed_in": "r²SCAN+U (U = 1 eV on V)", "starting_structure": "a guess, made by putting other elements into another crystal's structure, and relaxing or resizing it with learned potentials"}, "ground_state": {"method": "r²SCAN+U", "program": "dft", "energy_above_hull_meV_per_atom": 0, "magnetic_order": "antiferromagnetic"}, "notes_on_the_results": {"notes": ["By Löwdin's projections, In's p orbital along the axis of Vzz holds 0.38 electrons, and the two across it 0.36 each on average. These counts move charge from anions to cations, so they compare only between sites with like neighbours, and to about 0.03 electron. In our tests an imbalance of under 0.2 electron followed the gradient poorly.", "Where the asymmetry is near 1, Vzz's sign and axis say little.", "The remaining notes are on the crystal's structure and ground state.", "The electrons with a U may settle in several states, and this is the lowest that a search found in this cell."]}, "run_times": {"this_property": ["r²SCAN+U single point with electric field gradients (24 atoms, 144 k-points, spin-polarised): 43 s on 16 vCPUs (AMD EPYC).", "r²SCAN+U single point (24 atoms, 144 k-points, spin-polarised): 49 s on 16 vCPUs (AMD EPYC).", "Together these used 25 vCPU-minutes."]}}